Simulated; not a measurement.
{"formula": "LaPtZnGa2", "space_group": "Imm2", "property": "Bader charges", "method": {"name": "r²SCAN, with Bader's analysis of the density", "program": "our DFT code", "known_error": "In our tests on over 100 crystals, our DFT code's and VASP's mean charges of an element differed by 0.01 e in the median, and by about 0.3 e at most, in perchlorates, where our DFT code's match a calculation with all the electrons."}, "notes": ["Sites are numbered by element in the order of the structure's list, and are given only where an element's atoms differ by 0.05 e or more.", "A Bader charge is not an oxidation state: in a salt it's usually smaller, and in an alloy it also counts how the atoms share the space.", "Our own script averages the atoms' charges, and gives any maximum of the density on a bond between two like atoms of a non-metal or metalloid to those atoms.", "Electrons between the atoms, as in an electride, count as an atom's unless the density has a maximum there.", "The values leave out spin–orbit coupling."], "values": {"mean_charges_e": {"La": 1.61, "Pt": -1.45, "Zn": 0.1, "Ga": -0.13}, "charges_of_unlike_sites_e": {"Ga1": -0.36, "Ga2": 0.1}, "mean_basin_volumes_Å3": {"La": 22.0, "Pt": 25.5, "Zn": 15.5, "Ga": 17.9}}, "structure": {"cell": {"a": 4.316, "b": 4.295, "c": 10.668}, "sites": [["La", "2a", 0, 0, 0], ["Pt", "2a", 0, 0, 0.3759], ["Zn", "2b", 0, 0.5, 0.2444], ["Ga", "2a", 0, 0, 0.608], ["Ga", "2b", 0, 0.5, 0.7503]], "relaxed_in": "r²SCAN", "starting_structure": "a calculated one from the Alexandria database"}, "ground_state": {"method": "r²SCAN", "program": "our DFT code", "energy_above_hull_meV_per_atom": 25, "magnetic_order": "none"}, "run_times": {"this_property": ["Our DFT code, r²SCAN single point with Bader charges (5 atoms, 864 k-points): 31 s on 4 vCPUs (AMD EPYC)."]}}